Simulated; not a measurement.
{"formula": "Li2HfTiRh2Sn2", "space_group": "P-4m2", "property": "relaxed structure and formation energy", "method": {"name": "r²SCAN", "program": "dft", "known_error": "On alloys and other crystals with few anions or none in our tests, it missed measured formation enthalpies by 0.05 eV per atom and volumes by 1.5% on average. Its competing phases and elements may have used any of our builds. Put on one zero, their energies agreed within 0.13 meV per atom in nine of ten, but about one magnetic run in fifty ended in another state."}, "notes": ["A learned potential took the relaxation's first steps, and DFT finished it. No distortion of lower symmetry was looked for, except any that an order of spins or orbitals brings, so the crystal may be unstable against one.", "The values with spin–orbit coupling rest on a further run, with no atom moved. All the others leave it out.", "The hull is built from a list of measured and predicted phases of these elements, in the same method. Most of those were relaxed by a learned potential and then loosely by DFT, which in a few left the potential's cell as it was.", "In our tests the cohesive energies of 22 transition metals missed by 0.4 eV per atom on average, and a compound carries its elements' errors in proportion.", "A label such as Sn1 counts that element's sites, in the structure's order.", "Our list of phases has no other structure of this formula, so none was compared.", "In an intermetallic compound, boride, carbide or silicide of a transition metal, the gap in r²SCAN can be too wide as well as too narrow."], "structure": {"cell": {"a": 4.479, "c": 6.344}, "sites": [["Li", "2g", 0, 0.5, 0.2624], ["Hf", "1a", 0, 0, 0], ["Ti", "1c", 0.5, 0.5, 0.5], ["Rh", "2g", 0, 0.5, 0.7448], ["Sn", "1b", 0.5, 0.5, 0], ["Sn", "1d", 0, 0, 0.5]], "relaxed_in": "r²SCAN", "before_relaxation": {"source": "a calculated one from the Open Quantum Materials Database", "space_group": "P-4m2", "cell": {"a": 4.495, "c": 6.367}, "sites": [["Li", "2g", 0, 0.5, 0.263], ["Hf", "1a", 0, 0, 0], ["Ti", "1c", 0.5, 0.5, 0.5], ["Rh", "2g", 0, 0.5, 0.7447], ["Sn", "1b", 0.5, 0.5, 0], ["Sn", "1d", 0, 0, 0.5]]}}, "values": {"formation_energy_eV_per_atom": -0.742, "energy_above_hull_meV_per_atom": 0, "cohesive_energy_eV_per_atom": 4.69, "band_gap_eV": 1.27, "gap_is_direct": false, "least_direct_gap_eV": 1.48, "density_g_per_cm3": 8.92, "volume_Å3_per_atom": 15.91, "magnetic_order": "none", "formation_energy_with_spin_orbit_eV_per_atom": -0.742, "band_gap_with_spin_orbit_eV": 1.26, "least_direct_gap_with_spin_orbit_eV": 1.43, "dimensions_of_bonding": 3, "is_polar": false, "nearest_neighbours_Å": {"Li–Sn": 2.7, "Li–Ti": 2.7, "Rh–Sn": 2.73, "Ti–Rh": 2.73, "Hf–Rh": 2.76}, "neighbours": {"Li": "2 Ti at 2.70 Å, 4 Sn (2 at 2.70 and 2 at 2.79 Å), 2 Hf at 2.79 Å and 5 Rh (1 at 3.06 and 4 at 3.17 Å)", "Hf": "4 Rh at 2.76 Å, 4 Li at 2.79 Å and 6 Sn at 3.17 Å", "Ti": "4 Li at 2.70 Å, 4 Rh at 2.73 Å and 6 Sn at 3.17 Å", "Rh": "2 Ti at 2.73 Å, 4 Sn (2 at 2.73 and 2 at 2.76 Å), 2 Hf at 2.76 Å and 5 Li (1 at 3.06 and 4 at 3.17 Å)", "Sn1": "4 Rh at 2.76 Å, 4 Li at 2.79 Å, 4 Hf at 3.17 Å and 2 Ti at 3.17 Å", "Sn2": "4 Li at 2.70 Å, 4 Rh at 2.73 Å, 4 Ti at 3.17 Å and 2 Hf at 3.17 Å"}, "lowest_mixture_of_other_formulas": [{"formula": "LiTiRhSn", "space_group": "F-43m", "share_of_atoms": 0.5, "formation_energy_eV_per_atom": -0.72, "structure_is_from": "our own calculations"}, {"formula": "HfRhSn", "space_group": "P-62c", "share_of_atoms": 0.231, "formation_energy_eV_per_atom": -0.773, "structure_is_from": "the Materials Project"}, {"formula": "Li13Sn5", "space_group": "P-3m1", "share_of_atoms": 0.173, "formation_energy_eV_per_atom": -0.439, "structure_is_from": "the Materials Project"}, {"formula": "HfRh", "space_group": "Cmcm", "share_of_atoms": 0.096, "formation_energy_eV_per_atom": -0.946, "structure_is_by_analogy": true}], "energy_above_that_mixture_meV_per_atom": -37}, "notes_on_the_results": {"notes": ["The formation energy is relative to bcc Li, hcp Hf, ω-Ti (lower in r²SCAN than its usual form), fcc Rh and grey Sn.", "No moments survive from a start with parallel spins.", "The band gap is indirect, from R to M. The least direct gap lies at a point near k = (0.25, 0, 0). Here k is in the reciprocal axes of the conventional cell."]}, "run_times": {"relaxation_and_ground_state": ["The learned potential PET-MAD, first guess at the structure, which DFT may not use (8 atoms): 15 s on 4 vCPUs (AMD EPYC).", "r²SCAN single point, 3 runs (8 atoms): from 9 s (75 k-points) to 18 s (294 k-points) on 4 vCPUs (Intel Xeon), summing to 45 s.", "r²SCAN relaxation (8 atoms, 72 k-points, 5 steps): 19 s on 4 vCPUs (Intel Xeon).", "r²SCAN single point with band energies, 2 runs (8 atoms, 72 k-points): 14 s (bands at 33 k-points) and 32 s (bands at 68 k-points) on 4 vCPUs (Intel Xeon).", "r²SCAN+SOC single point with band energies (8 atoms, 75 k-points, bands at 12 k-points): 25 s on 4 vCPUs (Intel Xeon).", "Together these used 10 vCPU-minutes."]}}